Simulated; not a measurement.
{"formula": "ScPd7Sb2", "space_group": "I4/mmm", "property": "orbital make-up of the electronic states", "method": {"name": "r²SCAN, with Löwdin's projections of the states", "program": "our DFT code", "known_error": "In our tests on 61 crystals, our DFT code and VASP agreed within 0.05 eV on a centre and 1 point on a share nine times in ten, but another choice of orbitals often changes a share by 10 to 60% of itself, and typically moves a centre by 0.1 eV, or by 0.3 for an early metal's d and 0.7 for a metal's p."}, "notes": ["Our DFT code projects the states on free atoms' orbitals, made orthogonal by Löwdin's method, and our own script averages over energy, so counts and shares are approximate.", "A shell's centre is the mean energy of the middle 80% of its filled states, over all its element's atoms, and its marks are the means around their 10% and 90% points. Its count includes its share of the bonds, so a formally empty shell has one too.", "Energies are from the Fermi level, and states are counted down to −12 eV, or −17 for Sc 3d, Sb 5s and Sb 5p. A shell may have gaps between its marks, so its centre is a mean and needn't be a level. Weight in a distant band can pull a mark far out, and the centre too.", "Densities of states are of both spins, and are converged to about 5%, except beside narrow peaks and in dips. Those at the Fermi level are averaged over about 0.1 eV, so beside a steep edge they take in its tail.", "The rest of the states lies in shells that aren't named, such as most elements' outer s, or in no orbital, as between the atoms. Most metals' empty p shells aren't projected on, so their neighbours' counts and shares take in part of that weight.", "The d shell of Sc is wide enough to take in part of the neighbours' states, so its weight in the filled states and at the Fermi level can be too high.", "These states are calculated without spin–orbit coupling, which would split Sb 5p."], "values": {"filled_shells": {"Sc 3d": {"electrons_per_atom": 1.7, "centre_eV": -2.77, "lower_mark_eV": -4.8, "upper_mark_eV": -0.5}, "Pd 4d": {"electrons_per_atom": 9.3, "centre_eV": -3.2, "lower_mark_eV": -4.9, "upper_mark_eV": -1.6}, "Sb 5s": {"electrons_per_atom": 1.6, "centre_eV": -10.19, "lower_mark_eV": -11.2, "upper_mark_eV": -3.2}, "Sb 5p": {"electrons_per_atom": 3.3, "centre_eV": -4.18, "lower_mark_eV": -5.9, "upper_mark_eV": -0.8}}, "states_at_the_fermi_level_per_eV_per_atom": 0.28, "mean_states_per_eV_per_atom_in_ranges_from_the_fermi_level": {"−1.5 to 0 eV": 0.51, "−0.3 to 0 eV": 0.31, "0 to 0.3 eV": 0.29, "0 to 1.5 eV": 0.37}, "shares_at_the_fermi_level_percent": {"Pd 4d": 33, "Sb 5p": 31, "Sc 3d": 12, "Sb 5s": 2, "the rest": 22}, "states_at_the_fermi_level_per_eV_per_atom_of_its_element": {"Sc 3d": 0.33, "Pd 4d": 0.13, "Sb 5s": 0.033, "Sb 5p": 0.44}}, "structure": {"cell": {"a": 4.007, "c": 22.174}, "sites": [["Sc", "2a", 0, 0, 0], ["Pd", "2b", 0, 0, 0.5], ["Pd", "4d", 0, 0.5, 0.25], ["Pd", "8g", 0, 0.5, 0.0891], ["Sb", "4e", 0, 0, 0.3319]], "relaxed_in": "r²SCAN", "starting_structure": "a calculated one from the Alexandria database"}, "ground_state": {"method": "r²SCAN", "program": "our DFT code", "energy_above_hull_meV_per_atom": 33, "magnetic_order": "none"}, "notes_on_the_results": {"notes": ["Within 1.5 eV of the Fermi level the density of states, per eV and atom and averaged over about 0.1 eV, is highest (0.79) at −1.30 eV. Within 1.5 eV of the Fermi level it is lowest (0.27) at +0.05 eV."]}, "run_times": {"this_property": ["Our DFT code, r²SCAN single point with density of states (10 atoms, 9×9×9 k-mesh, 17×17×17 k-mesh for the density of states): 38 s on 16 vCPUs (AMD EPYC)."]}}